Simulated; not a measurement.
{"formula": "RbIn2TaBr8", "space_group": "P2/m", "property": "spin–orbit splittings at the band edges", "method": {"name": "r²SCAN with spin–orbit coupling", "program": "dft", "known_error": "In our tests on 11 semiconductors with no atom heavier than tellurium, r²SCAN's split-off energies were typically 5% under the measured ones (in Carrier and Wei, arXiv:cond-mat/0403409), while its gaps are usually too narrow, and its spin splittings have had only one test against measurement (Sakano et al., arXiv:1205.3005)."}, "notes": ["The bands, and so the gap, were made self-consistent with spin–orbit coupling, with no atom moved.", "The crystal has an inversion, which with time reversal keeps every level twofold, so no band's spins are split.", "Coordinates of k are in the reciprocal axes of the conventional cell."], "caution": "The crystal's structure or ground state is in some doubt; see the notes after the results.", "values": {"r²SCAN_gap_without_the_coupling_eV": 0.58, "r²SCAN_gap_with_the_coupling_eV": 0.55, "valence_top_at": "Γ", "conduction_bottom_at": "zone-boundary point k = (0.5, 0.5, 0)", "valence_spin_splitting_meV": 0, "valence_spin_splitting_coefficient_α_eV_Å": 0, "conduction_spin_splitting_meV": 0, "conduction_spin_splitting_coefficient_α_eV_Å": 0}, "structure": {"cell": {"a": 6.245, "b": 9.517, "c": 7.556, "beta": 114.37}, "sites": [["Rb", "1a", 0, 0, 0], ["In", "2k", 0, 0.2334, 0.5], ["Ta", "1b", 0, 0.5, 0], ["Br", "2m", 0.3133, 0, 0.7128], ["Br", "2n", 0.2289, 0.5, 0.7958], ["Br", "4o", 0.2649, 0.3116, 0.2216]], "relaxed_in": "r²SCAN+rVV10", "starting_structure": "a calculated one from the Alexandria database"}, "ground_state": {"method": "r²SCAN+rVV10", "program": "dft", "energy_above_hull_meV_per_atom": 92, "magnetic_order": "none"}, "notes_on_the_results": {"notes": ["Without the coupling, neither edge is a threefold level that lies clear of the other bands, so no split-off energy is given.", "The remaining notes are on the crystal's structure and ground state.", "The crystal's strongest bonds, judged by their lengths, formed layers before its relaxation, and now form a three-dimensional network.", "At its size, the gap in r²SCAN+rVV10 is typically 20 to 40% too narrow, by our tests, and can be under half the real one."]}, "run_times": {"this_property": ["r²SCAN single point, 2 runs (12 atoms): 8 s (24 k-points) and 24 s (100 k-points) on 4 vCPUs (Intel Xeon).", "r²SCAN single point with band energies, 2 runs (12 atoms, 60 k-points): 8 s (bands at 123 k-points) and 15 s (bands at 29 k-points) on 16 vCPUs.", "r²SCAN+SOC single point with band energies (12 atoms, 40 k-points, with a search for the band edges over many further k-points): 9 s on 16 vCPUs (AMD EPYC).", "Together these used 11 vCPU-minutes."]}}